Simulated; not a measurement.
{"formula": "C10H10Cl2", "space_group": "P2_1", "property": "band gap", "method": {"name": "HSE06, without phonons or spin–orbit coupling, but for the values that name the coupling", "program": "dft", "known_error": "In our tests on crystals of molecules or rare-gas atoms, HSE06's gap was 2 to 4.6 eV narrower than our G₀W₀'s and 3.8 narrower than one measured band gap, though 0.3 above one edge of absorption."}, "notes": ["HSE06's band edges were sought on its k-mesh, at points where the ground state's bands lie at or near their edges, and where its own levels pointed to a narrower gap. So a place that symmetry doesn't fix is usually taken from those bands, and is only rough.", "Coordinates of k are in the reciprocal axes of the conventional cell."], "values": {"band_gap_eV": 4.66, "gap_type": "indirect", "valence_top_at": "Γ", "conduction_bottom_at": "near k = (0.22, 0.5, 0.33)", "least_direct_gap_eV": 4.83, "least_direct_gap_at": "near k = (0.03, 0.41, 0.44)", "band_gap_with_spin_orbit_eV": 4.65}, "structure": {"cell": {"a": 7.267, "b": 7.596, "c": 8.024, "beta": 101.48}, "sites": [["C", "2a", 0.0016, 0, 0.0685], ["C", "2a", 0.0402, 0.5593, 0.762], ["C", "2a", 0.1311, 0.0461, 0.3795], ["C", "2a", 0.1804, 0.076, 0.0323], ["C", "2a", 0.212, 0.0755, 0.8662], ["C", "2a", 0.2956, 0.1517, 0.342], ["C", "2a", 0.3207, 0.1431, 0.1619], ["C", "2a", 0.3776, 0.1403, 0.8291], ["C", "2a", 0.4878, 0.2069, 0.124], ["C", "2a", 0.4832, 0.7064, 0.0413], ["H", "2a", 0.0123, 0.8561, 0.0688], ["H", "2a", 0.0819, 0.6983, 0.7682], ["H", "2a", 0.1162, 0.5314, 0.0349], ["H", "2a", 0.0999, 0.0838, 0.5016], ["H", "2a", 0.1025, 0.0238, 0.766], ["H", "2a", 0.156, 0.4839, 0.7297], ["H", "2a", 0.3546, 0.7585, 0.0704], ["H", "2a", 0.4002, 0.1394, 0.6997], ["H", "2a", 0.4254, 0.1191, 0.4303], ["H", "2a", 0.4064, 0.76, 0.7737], ["Cl", "2a", 0.21, 0.8175, 0.4077], ["Cl", "2a", 0.2528, 0.3831, 0.3971]], "relaxed_in": "r²SCAN+rVV10", "starting_structure": "a measured one from the Crystallography Open Database"}, "ground_state": {"method": "r²SCAN+rVV10", "program": "dft", "energy_above_hull_meV_per_atom": 111, "band_gap_eV": 3.84, "magnetic_order": "none"}, "notes_on_the_results": {"notes": ["The gap with spin–orbit coupling is HSE06's, less the 0.01 eV that the coupling takes from the gap in r²SCAN on this structure."]}, "run_times": {"this_property": ["HSE06 single point with band energies (44 atoms, 12 k-points, bands at 8 k-points): 37 s on 16 vCPUs (AMD EPYC).", "r²SCAN single point (44 atoms, 24 k-points): 16 s on 4 vCPUs (AMD EPYC).", "r²SCAN single point (44 atoms, 90 k-points): 15 s on 16 vCPUs (AMD EPYC).", "r²SCAN single point with band energies, 3 runs (44 atoms, 24 k-points): from 13 s (bands at 25 k-points) to 24 s (bands at 73 k-points) on 16 vCPUs (AMD EPYC), summing to 51 s.", "r²SCAN+SOC single point with band energies (44 atoms, 24 k-points, with a search for the band edges over many further k-points): 2.0 min on 16 vCPUs (AMD EPYC).", "Together these used 61 vCPU-minutes.", "Of these, the runs added for a study of the band edges with spin–orbit coupling (methods run: r²SCAN, r²SCAN+SOC) used 51 vCPU-minutes.", "A calculation may also rest on runs that weren't added for it."]}}